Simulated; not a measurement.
{"formula": "Mg5Hg3", "space_group": "P6_3/mcm", "property": "relaxed structure and formation energy", "method": {"name": "r²SCAN", "program": "our DFT code", "known_error": "On alloys and other crystals with few anions or none in our tests, it missed measured formation enthalpies by 0.05 eV per atom and volumes by 1.5% on average. Its competing phases and elements may have used any of our builds. Put on one zero, their energies agreed within 0.13 meV per atom in nine of ten, but about one magnetic run in fifty ended in another state."}, "notes": ["A learned potential took the relaxation's first steps, and DFT finished it. No distortion of lower symmetry was looked for, except any that an order of spins or orbitals brings, so the crystal may be unstable against one.", "The values with spin–orbit coupling rest on a further run, with no atom moved. All the others leave it out. In our tests on six compounds, our DFT code and VASP differed by 0.01 eV per atom on average in the coupling's effect on the formation energy.", "The hull is built from a list of measured and predicted phases of these elements, in the same method. Most of those were relaxed by a learned potential and then loosely by DFT, which in a few left the potential's cell as it was.", "The states at the Fermi level are averaged over about 0.1 eV.", "A label such as Mg1 counts that element's sites, in the structure's order.", "The formation energy is relative to hcp Mg and solid Hg."], "caution": "Some of these results are doubtful; see the notes after them.", "structure": {"cell": {"a": 8.218, "c": 5.898}, "sites": [["Mg", "4d", "1/3", "2/3", 0], ["Mg", "6g", 0.2584, 0, 0.25], ["Hg", "6g", 0.6145, 0, 0.25]], "relaxed_in": "r²SCAN", "before_relaxation": {"source": "a measured one from the Crystallography Open Database", "space_group": "P6_3/mcm", "cell": {"a": 8.259, "c": 5.931}, "sites": [["Mg", "4d", "1/3", "2/3", 0], ["Mg", "6g", 0.25, 0, 0.25], ["Hg", "6g", 0.615, 0, 0.25]]}}, "values": {"formation_energy_eV_per_atom": -0.228, "energy_above_hull_meV_per_atom": 0, "cohesive_energy_eV_per_atom": 1.47, "band_gap_eV": 0.0, "states_at_fermi_level_per_eV_per_atom": 0.26, "unenhanced_sommerfeld_coefficient_mJ_per_K2_per_mol_of_atoms": 0.62, "density_g_per_cm3": 6.96, "volume_Å3_per_atom": 21.56, "magnetic_order": "none", "formation_energy_with_spin_orbit_eV_per_atom": -0.281, "band_gap_with_spin_orbit_eV": 0.0, "states_at_fermi_level_with_spin_orbit_per_eV_per_atom": 0.26, "dimensions_of_bonding": 3, "is_polar": false, "nearest_neighbours_Å": {"Mg–Hg": 2.8}, "neighbours": {"Mg1": "6 Hg at 2.95 Å and 8 Mg (2 at 2.95 and 6 at 3.43 Å)", "Mg2": "5 Hg (2 at 2.80, 1 at 2.93 and 2 at 3.13 Å) and 10 Mg (4 at 3.43, 4 at 3.63 and 2 at 3.68 Å)", "Hg": "9 Mg at 2.80 to 3.13 Å"}, "shortest_distances_of_other_pairs_Å": {"Hg–Hg": 3.5}, "lowest_mixture_of_other_formulas": [{"formula": "Mg2Hg", "space_group": "Pnma", "share_of_atoms": 0.75, "formation_energy_eV_per_atom": -0.225, "structure_is_from": "the Materials Project"}, {"formula": "MgHg", "space_group": "Pm-3m", "share_of_atoms": 0.25, "formation_energy_eV_per_atom": -0.225, "structure_is_from": "the Materials Project"}], "energy_above_that_mixture_meV_per_atom": -3}, "measured": ["Measured at an unlisted temperature: a = 8.259 Å and c = 5.931 Å (Zeitschrift für Metallkunde 38, 81, 1947; COD 1523298). Cells that old were often given in kX units, and so may be 0.2% too short. The relaxed volume is 1.5% smaller. In the measured cell, the relaxed fractional coordinates put every atom within 0.07 Å of its measured place.", "Measured: band gap 0 eV (hP16 (Mn5Si3 type), a metal, no gap).", "Measured: formation enthalpy -217 kJ/mol for Mg5Hg3 (298 K, Knudsen effusion mass spectrometry).", "Measured: formation enthalpy -0.281 eV/atom (298 K, Knudsen effusion mass spectrometry).", "Measured: volume 21.90 Å³/atom (diffraction)."], "notes_on_the_results": {"notes": ["Learned potentials relaxed some other structures of this formula and put them higher, and DFT didn't calculate them, so one may still be lower. The nearest is in space group I4/mcm, and is estimated to lie about 35 meV per atom higher.", "The relaxed crystal is itself among the listed phases, one from the Materials Project, and the Materials Project or the COD lists a sample in its space group.", "No lower state came from starting with parallel spins."]}, "run_times": {"relaxation_and_ground_state": ["Our DFT code, r²SCAN single point, 5 runs (16 atoms): from 14 s (150 k-points, light settings) to 35 s (36 k-points, spin-polarised) on 4 vCPUs (AMD EPYC), summing to 2.0 min.", "Our DFT code, r²SCAN relaxation, 2 runs (16 atoms): 14 s (324 k-points, 4 steps) and 16 s (175 k-points, 6 steps) on 16 vCPUs (AMD EPYC).", "Our DFT code, r²SCAN single point with band energies (16 atoms, 175 k-points, bands at 78 k-points): 14 s on 16 vCPUs (AMD EPYC).", "Our DFT code, r²SCAN single point with density of states (16 atoms, 80 k-points, 640-point k-mesh for the density of states): 10 s on 16 vCPUs (AMD EPYC).", "Our DFT code, r²SCAN+SOC single point with density of states (16 atoms, 80 k-points, 640-point k-mesh for the density of states): 26 s on 16 vCPUs (AMD EPYC).", "Together these used 29 vCPU-minutes."]}}